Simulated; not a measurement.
{"formula": "Li5NCl2", "space_group": "R-3m", "property": "electric field gradients and quadrupole couplings", "method": {"name": "r²SCAN", "program": "dft", "known_error": "In our tests on 74 crystals, 83 quadrupole couplings of various elements lay typically 10% from the measured ones, and within 25% four times in five, though small ones can be far off."}, "notes": ["The gradients are for atoms at rest. Vzz is the tensor's principal value of largest size. A coupling is the size of eQVzz/h, for the isotope's tabulated quadrupole moment Q (Stone, IAEA, INDC(NDS)-0833, 2021). A site's number counts its element's sites in the structure's order.", "The remaining notes are on the crystal's structure and ground state.", "The gap in r²SCAN is typically 20 to 30% too narrow, by our tests."], "values": {"sites": {"Li1": {"Vzz_1e21_V_per_m2": 0.0}, "Li2": {"Vzz_1e21_V_per_m2": 0.39, "asymmetry": 0.0, "isotope": "7Li", "quadrupole_coupling_size_MHz": 0.378, "highest_NQR_line_MHz": 0.189}, "Li3": {"Vzz_1e21_V_per_m2": -0.43, "asymmetry": 0.0, "isotope": "7Li", "quadrupole_coupling_size_MHz": 0.415, "highest_NQR_line_MHz": 0.208}, "N": {"Vzz_1e21_V_per_m2": 0.24, "asymmetry": 0.0, "isotope": "14N", "quadrupole_coupling_size_MHz": 0.119, "highest_NQR_line_MHz": 0.089}, "Cl": {"Vzz_1e21_V_per_m2": 0.43, "asymmetry": 0.0, "Vzz_axis": "along c", "isotope": "35Cl", "quadrupole_coupling_size_MHz": 0.851, "highest_NQR_line_MHz": 0.425}}}, "structure": {"cell": {"a": 3.623, "c": 28.568}, "sites": [["Li", "3a", 0, 0, 0], ["Li", "6c", 0, 0, 0.1741], ["Li", "6c", 0, 0, 0.4333], ["N", "3b", 0, 0, 0.5], ["Cl", "6c", 0, 0, 0.2817]], "relaxed_in": "r²SCAN", "starting_structure": "a calculated one from the Materials Project"}, "ground_state": {"method": "r²SCAN", "program": "dft", "energy_above_hull_meV_per_atom": 0, "magnetic_order": "none"}, "notes_on_the_results": {"notes": ["By Löwdin's projections, Cl's p orbital along the axis of Vzz holds 1.91 electrons, and the two across it 1.92 each on average. These counts move charge from anions to cations, so they compare only between sites with like neighbours, and to about 0.03 electron. In our tests an imbalance of under 0.2 electron followed the gradient poorly.", "At Li1, Vzz is under 0.005 in size, and is counted as zero."]}, "run_times": {"this_property": ["r²SCAN single point with electric field gradients (8 atoms, 432 k-points): 5 s on 4 vCPUs (AMD EPYC).", "r²SCAN single point (8 atoms, 432 k-points): 6 s on 4 vCPUs (AMD EPYC).", "Together these used 44 vCPU-seconds."]}}